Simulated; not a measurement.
{"formula": "ThAu2", "space_group": "P6/mmm", "property": "phonon-limited electrical resistivity", "method": {"name": "Harmonic phonons and their coupling to the electrons by linear response in r²SCAN, without spin–orbit coupling, and then the Boltzmann equation, whose result our own script scales to the converged plasma energy", "program": "dft", "known_error": "In our tests it gave 0.35 to 1.6 times the measured resistivities of 37 compounds, and typically 0.85 times."}, "notes": ["The mesh of phonons stands for a supercell 14 Å wide. The electrons' smearing of 0.4 eV, with which the phonons were calculated, can hide a weak charge-density wave. For the sums over the Fermi surface, the phonons and their coupling were interpolated onto a much denser mesh.", "The resistivity that is given without an axis is the inverse of the conductivity's mean over directions, the mean free path is a mean too, and the plasma energy a root mean square.", "Spin–orbit coupling is left out, which may matter with Th and Au.", "In our tests on 20 superconductors, λ in r²SCAN was typically 1.5 times the value inferred from experiment."], "structure": {"cell": {"a": 4.78, "c": 3.449}, "sites": [["Th", "1a", 0, 0, 0], ["Au", "2d", "1/3", "2/3", 0.5]], "relaxed_in": "r²SCAN", "starting_structure": "a measured one from the Crystallography Open Database"}, "values": {"resistivity_300K_microohm_cm": 22, "resistivity_by_axis_300K_microohm_cm": {"a": 23, "c": 20}, "resistivity_rise_300K_percent_per_K": 0.34, "resistivity_77K_microohm_cm": 4.9, "resistivity_of_8nm_wire_along_best_of_three_axes_300K_microohm_cm": 33, "current_weighted_mean_free_path_300K_nm": 8.0, "drude_lifetime_300K_fs": 11, "electronic_thermal_conductivity_by_wiedemann_franz_300K_W_per_m_K": 34, "plasma_energy_eV": 4.6, "plasma_energy_by_axis_eV": {"a": 4.4, "c": 4.8}, "root_mean_square_fermi_speed_1e6_m_per_s": 0.6, "states_of_both_spins_at_fermi_level_per_eV_per_atom": 0.51, "electron_phonon_coupling_lambda": 0.39, "transport_electron_phonon_coupling": 0.39, "phonon_energy_below_which_half_of_the_transport_coupling_lies_meV": 8.9, "phonon_energy_below_which_half_of_the_resistivity_at_77K_lies_meV": 8.6}, "ground_state": {"method": "r²SCAN", "program": "dft", "energy_above_hull_meV_per_atom": 0, "magnetic_order": "none"}, "notes_on_the_results": {"notes": ["In μΩ cm, the resistivity is 1207 times the transport coupling, λ_tr, over the square of the plasma energy in eV, times 0.99 for how fully 300 K excites the phonons, and times 0.99 for the rest: the current favours the states that scatter least, and the bands change within kT of the Fermi level. The rise with temperature and the value at 77 K are by Ziman's formula, which at 77 K lay 10 to 80% above the full Boltzmann equation in our tests.", "The wire is a square one along c, the best of three directions at right angles, whose walls scatter every electron diffusely. Wires in other directions may differ: in our two tests on cubic metals, they gave up to 7% more in NiAl, and about twice as much in ReO₃.", "The mean free path isn't scaled to the converged plasma energy, and its convergence with the mesh for the Fermi surface wasn't checked. With an eighth of the points on the mesh for the Fermi surface, the resistivity comes out 1% higher, and the wire's differs by under 1%. The full mesh's density of states is within 3% of the converged one. The phonons' own mesh wasn't refined. At q = (0.5, 0, 0) and q = (0.5, 0, 0.5) in the reciprocal axes of the cell that is given, where a distortion would double the primitive cell, the phonons are merely interpolated, so an instability there could be missed."]}, "run_times": {"this_property": ["r²SCAN single point (3 atoms, 175 k-points): 5 s on 4 vCPUs (Intel Xeon).", "r²SCAN relaxation (3 atoms, 704 k-points, 4 steps): 14 s on 4 vCPUs (Intel Xeon).", "r²SCAN relaxation (3 atoms, 3,724 k-points, 4 steps): 11 s on 16 vCPUs (Intel Xeon).", "r²SCAN DFPT electron–phonon coupling with its ground state, Boltzmann resistivity and Eliashberg equations (3 atoms, 288 k-points, 36-point q-mesh, 7,776-point fine k- and q-mesh): 4.4 min on 16 vCPUs (Intel Xeon).", "Together these used 75 vCPU-minutes."]}}